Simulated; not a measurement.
{"formula": "La5Co3", "space_group": "P-1", "property": "relaxed structure and formation energy", "method": {"name": "r²SCAN", "program": "dft", "known_error": "On magnetic metals in our tests, it missed measured formation enthalpies by 0.08 eV per atom and volumes by 2% on average. Its competing phases and elements may have used any of our builds. Put on one zero, their energies agreed within 0.13 meV per atom in nine of ten, but about one magnetic run in fifty ended in another state."}, "notes": ["A learned potential took the relaxation's first steps, and DFT finished it. No distortion of lower symmetry was looked for, except any that an order of spins or orbitals brings, so the crystal may be unstable against one.", "The hull is built from a list of measured and predicted phases of these elements, in the same method. Most of those were relaxed by a learned potential and then loosely by DFT, which in a few left the potential's cell as it was.", "In our tests the cohesive energies of 22 transition metals missed by 0.4 eV per atom on average, and a compound carries its elements' errors in proportion.", "The states at the Fermi level are averaged over about 0.1 eV.", "A label such as La1 counts that element's sites, in the structure's order.", "The formation energy is relative to double hcp La and ferromagnetic fcc Co (lower in r²SCAN than its usual form).", "r²SCAN puts the magnetic metals Cr, Fe and Co too low in energy beside many of their compounds, so one that has been made can seem unstable, most of all where that element is among its competing phases. In our tests, the formation energies of CoSb, Co₂P, Zr₂Co, HfCo₂, FeGe, FeSi and Cr₃Si lay about 0.1 to 0.2 eV per atom above measured ones, but those of Pt's alloys with Cr or Fe (CrPt₃, FePt, FePt₃ and Fe₃Pt) lay about as far below.", "r²SCAN can give a metal moments that are too large, or that the real one lacks, and can choose the wrong order."], "values": {"formation_energy_eV_per_atom": 0.033, "energy_above_hull_meV_per_atom": 95, "cohesive_energy_eV_per_atom": 4.2, "band_gap_eV": 0.0, "states_at_fermi_level_per_eV_per_atom": 0.8, "unenhanced_sommerfeld_coefficient_mJ_per_K2_per_mol_of_atoms": 1.89, "density_g_per_cm3": 6.8, "volume_Å3_per_atom": 26.59, "magnetic_order": "antiferromagnetic", "kind_of_order_is_decided_in_this_method": true, "net_moment_μB_per_formula_unit": 0.0, "dimensions_of_bonding": 3, "is_polar": false, "nearest_neighbours_Å": {"Co–Co": 2.27, "La–Co": 2.39}, "neighbours": {"La1": "4 Co at 2.85 to 3.17 Å and 10 La at 3.62 to 4.04 Å", "La2": "5 Co at 2.70 to 3.20 Å and 10 La at 3.62 to 4.25 Å", "La3": "4 Co (1 at 2.61 and 3 at 3.01 to 3.16 Å) and 10 La at 3.45 to 4.07 Å", "La4": "4 Co (3 at 2.62 to 2.92 and 1 at 3.35 Å) and 10 La at 3.48 to 4.25 Å [1 more Co at 3.99 Å]", "La5": "4 Co (1 at 2.39 and 3 at 3.05 to 3.43 Å) and 7 La at 3.48 to 3.87 Å", "Co1": "1 Co at 2.27 Å and 7 La at 2.91 to 3.20 Å", "Co2": "7 La (1 at 2.39 and 6 at 2.83 to 3.35 Å) and 1 Co at 2.61 Å", "Co3": "7 La at 2.61 to 3.43 Å"}, "lowest_mixture_of_other_formulas": [{"formula": "LaCo", "space_group": "P6_3/mmc", "share_of_atoms": 0.583, "formation_energy_eV_per_atom": -0.07, "structure_is_from": "our own calculations"}, {"formula": "La4Co", "space_group": "I4_1/amd", "share_of_atoms": 0.417, "formation_energy_eV_per_atom": -0.05, "structure_is_from": "Alexandria"}], "energy_above_that_mixture_meV_per_atom": 95}, "structure": {"cell": {"a": 6.61, "b": 7.228, "c": 9.457, "alpha": 85.9, "beta": 76.85, "gamma": 75.25}, "sites": [["La", "2i", 0.0188, 0.2973, 0.3318], ["La", "2i", 0.1212, 0.7953, 0.2526], ["La", "2i", 0.276, 0.4461, 0.9471], ["La", "2i", 0.3901, 0.9011, 0.8247], ["La", "2i", 0.4795, 0.2515, 0.5325], ["Co", "2i", 0.0344, 0.1391, 0.0247], ["Co", "2i", 0.1899, 0.9857, 0.5252], ["Co", "2i", 0.4121, 0.4545, 0.2405]], "relaxed_in": "r²SCAN", "before_relaxation": {"source": "a calculated one from the Alexandria database", "space_group": "P-1", "cell": {"a": 6.606, "b": 7.237, "c": 9.157, "alpha": 87.51, "beta": 78.25, "gamma": 78.68}, "sites": [["La", "2i", 0.0201, 0.3, 0.3338], ["La", "2i", 0.1238, 0.8057, 0.2457], ["La", "2i", 0.2747, 0.4326, 0.9516], ["La", "2i", 0.365, 0.9069, 0.8337], ["La", "2i", 0.4615, 0.2602, 0.5345], ["Co", "2i", 0.012, 0.1745, 0.033], ["Co", "2i", 0.1833, 0.9933, 0.5386], ["Co", "2i", 0.4029, 0.4605, 0.2512]]}}, "notes_on_the_results": {"notes": ["Another structure of this formula, one built by analogy with a form of La₅Ir₃, in space group P4/ncc, lies 33 meV per atom above the crystal."]}, "run_times": {"relaxation_and_ground_state": ["The learned potential PET-OMat, first guess at the structure, which DFT may not use (16 atoms): 12 s on 4 vCPUs (AMD EPYC).", "r²SCAN single point (16 atoms, 24 k-points, spin-polarised): 7.9 min on 16 vCPUs (AMD EPYC).", "r²SCAN relaxation, 2 runs (spin-polarised): 84 s (32 atoms, 48 k-points, 6 steps) and 5.8 min (16 atoms, 100 k-points, 15 steps) on 16 vCPUs (AMD EPYC).", "r²SCAN single point, 25 runs: from 17 s (16 atoms, 120 k-points, light settings) to 3.7 min (64 atoms, 30 k-points, spin-polarised, light settings) on 16 vCPUs (AMD EPYC), summing to 40 min.", "r²SCAN single point with band energies (32 atoms, 120 k-points, bands at 189 k-points, spin-polarised): 7.1 min on 16 vCPUs (AMD EPYC).", "Together these used 17 vCPU-hours."]}}